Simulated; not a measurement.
{"formula": "Sr2NiMoO6", "space_group": "Fm-3m", "property": "electric field gradients and quadrupole couplings", "method": {"name": "r²SCAN+U (U = 2.4 eV on Ni and 2.7 eV on Mo)", "program": "our DFT code", "known_error": "In our tests on 74 crystals, none a known magnet or with a U, 83 quadrupole couplings lay typically 10% from the measured ones, but small ones can be far off, and in four salts with nearly degenerate d orbitals Fe's Mössbauer splittings were mostly 1.6 to 3 times too large."}, "notes": ["The gradients are for atoms at rest. Vzz is the tensor's principal value of largest size. A coupling is the size of eQVzz/h, for the isotope's tabulated quadrupole moment Q (Stone, IAEA, INDC(NDS)-0833, 2021).", "The gradient at Ni is less sure than the known error says. In our repeats of gradients over 0.3 × 10²¹ V/m² that passed our other checks, our DFT code's and VASP's sizes differed by over a quarter at 17 of 48 sites of Ni and 12 of 44 of Ir, against 4% of all others.", "The gradients are those of the magnetic state, whose order, uneven filling of the orbitals or slight distortion can give a site a gradient or an asymmetry that the structure's symmetry forbids. Where it makes a site's atoms differ, the largest is given. An NQR line leaves out the hyperfine field of that order, which would split it.", "The remaining notes are on the crystal's structure and ground state.", "A measured crystal that otherwise matches it is reported with a distortion to a lower symmetry, which the calculated one lacks.", "A real form can lie above another if it is made at high pressure or temperature. DFT can also misrank two forms, as r²SCAN puts rutile above anatase, and hcp Co above bcc.", "In our tests on oxides of divalent Mn or Ni, the gap in r²SCAN with a U was mostly too narrow, by up to 1.8 eV.", "r²SCAN+U can choose the wrong magnetic order, or give one to a crystal that really has none."], "structure": {"cell": {"a": 7.878}, "sites": [["Sr", "8c", 0.25, 0.25, 0.25], ["Ni", "4a", 0, 0, 0], ["Mo", "4b", 0.5, 0.5, 0.5], ["O", "24e", 0.2579, 0, 0]], "relaxed_in": "r²SCAN+U (U = 2.4 eV on Ni and 2.7 eV on Mo)", "starting_structure": "a calculated one from the Materials Project"}, "values": {"sites": {"Sr": {"Vzz_1e21_V_per_m2": 0.0}, "Ni": {"Vzz_1e21_V_per_m2": 0.01, "asymmetry": 0.0, "isotope": "61Ni", "quadrupole_coupling_size_MHz": 0.039, "highest_NQR_line_MHz": 0.02}, "Mo": {"Vzz_1e21_V_per_m2": -0.099, "asymmetry": 0.0, "isotope": "95Mo", "quadrupole_coupling_size_MHz": 0.053, "highest_NQR_line_MHz": 0.016}, "O": {"Vzz_1e21_V_per_m2": 2.63, "asymmetry": 0.0, "Vzz_axis": "along ⟨100⟩ (along its bonds to Mo and Ni)", "isotope": "17O", "quadrupole_coupling_size_MHz": 1.63, "highest_NQR_line_MHz": 0.489}}}, "ground_state": {"method": "r²SCAN+U", "program": "our DFT code", "energy_above_hull_meV_per_atom": 6, "magnetic_order": "antiferromagnetic"}, "notes_on_the_results": {"notes": ["Among the atoms of O, Vzz lies along 3 different directions.", "By Löwdin's projections, O's p orbital along the axis of Vzz holds 1.63 electrons, and the two across it 1.68 each on average. These counts move charge from anions to cations, so they compare only between sites with like neighbours, and to about 0.03 electron. In our tests an imbalance of under 0.2 electron followed the gradient poorly.", "The remaining notes are on the crystal's structure and ground state.", "The crystal lies 6 meV per atom above another structure of this formula, a measured one (COD 4031530) in space group I4/m."]}, "run_times": {"this_property": ["Our DFT code, r²SCAN+U single point with electric field gradients (20 atoms, 256 k-points, spin-polarised): 20 s on 16 vCPUs (AMD EPYC).", "Our DFT code, r²SCAN+U single point (20 atoms, 256 k-points, spin-polarised): 26 s on 16 vCPUs (AMD EPYC).", "Together these used 12 vCPU-minutes."]}}